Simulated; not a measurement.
{"formula": "LaRh4Zn8", "space_group": "I4/mmm", "property": "electric field gradients and quadrupole couplings", "method": {"name": "r²SCAN", "program": "dft", "known_error": "In our tests on 74 crystals, 83 quadrupole couplings of various elements lay typically 10% from the measured ones, and within 25% four times in five, though small ones can be far off."}, "notes": ["The gradients are for atoms at rest. Vzz is the tensor's principal value of largest size. A coupling is the size of eQVzz/h, for the isotope's tabulated quadrupole moment Q (Stone, IAEA, INDC(NDS)-0833, 2021). A site's number counts its element's sites in the structure's order."], "caution": "Some of these results are doubtful; see the notes after them.", "values": {"sites": {"La": {"Vzz_1e21_V_per_m2": 7.54, "asymmetry": 0.0, "Vzz_axis": "along c", "isotope": "139La", "quadrupole_coupling_size_MHz": 37.5, "highest_NQR_line_MHz": 8.05}, "Rh": {"Vzz_1e21_V_per_m2": -11.2, "asymmetry": 0.46}, "Zn1": {"Vzz_1e21_V_per_m2": -7.03, "asymmetry": 0.87, "isotope": "67Zn", "quadrupole_coupling_size_MHz": 20.7, "highest_NQR_line_MHz": 5.61}, "Zn2": {"Vzz_1e21_V_per_m2": -7.96, "asymmetry": 0.84, "isotope": "67Zn", "quadrupole_coupling_size_MHz": 23.5, "highest_NQR_line_MHz": 6.38}}}, "structure": {"cell": {"a": 8.539, "c": 5.586}, "sites": [["La", "2a", 0, 0, 0], ["Rh", "8f", 0.25, 0.25, 0.25], ["Zn", "8i", 0.3458, 0, 0], ["Zn", "8j", 0.2715, 0.5, 0]], "relaxed_in": "r²SCAN", "starting_structure": "a calculated one from the Alexandria database"}, "ground_state": {"method": "r²SCAN", "program": "dft", "energy_above_hull_meV_per_atom": 73, "magnetic_order": "none"}, "notes_on_the_results": {"notes": ["At Rh, Zn1 and Zn2, a coarser mesh of k-points may change the gradient by up to a quarter, or by 0.04 × 10²¹ V/m² where it is small.", "Where the asymmetry is near 1, Vzz's sign and axis say little."]}, "run_times": {"this_property": ["r²SCAN single point with electric field gradients (13 atoms, 1,215 k-points): 19 s on 16 vCPUs (AMD EPYC).", "r²SCAN single point with electric field gradients (13 atoms, 500 k-points): 42 s on 4 vCPUs (AMD EPYC).", "Together these used 7.9 vCPU-minutes."]}}